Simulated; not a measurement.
{"formula": "K2HfF6", "space_group": "C2/c", "property": "effective masses", "method": {"name": "r²SCAN without spin–orbit coupling or phonons, as the bare bands' conductivity masses, averaged over each edge's carriers at 300 K", "program": "The DFT code and BoltzTraP2 26.3.1"}, "notes": ["A carrier's mass is the harmonic mean over directions.", "The distance to the next band is the least at one k-point, among the states within 0.1 eV of the edge.", "A density-of-states mass gives the effective density of states at 300 K, and can lie under the conductivity mass where a band isn't parabolic.", "Values are capped at 50 mₑ. A heavier mass is only rough, and the interpolation's noise can make it far too light.", "Coordinates of k are in the reciprocal axes of the conventional cell.", "The remaining notes are on the crystal's structure and ground state.", "The gap of a halide in r²SCAN is typically 25 to 35% too narrow, by our tests."], "caution": "Some of these results are doubtful; see the notes after them.", "structure": {"cell": {"a": 6.552, "b": 11.387, "c": 6.87, "beta": 90.95}, "sites": [["K", "8f", 0.021, 0.1561, 0.0024], ["Hf", "4e", 0, 0.4516, 0.25], ["F", "8f", 0.0337, 0.4011, 0.954], ["F", "8f", 0.1899, 0.3062, 0.2766], ["F", "8f", 0.2095, 0.0132, 0.2801]], "relaxed_in": "r²SCAN", "starting_structure": "a calculated one from the Materials Project"}, "values": {"electron_mass_mₑ": 6.2, "electron_masses_by_direction_mₑ": {"at 5° from c": 2.8, "at 5° from the normal to the bc plane": 16, "along b": 16}, "electron_density_of_states_mass_mₑ": 5.4, "effective_density_of_conduction_states_at_300_K_per_cm3": 3.1e+20, "conduction_bottom_at": "Γ", "distance_to_the_next_conduction_band_eV": 0.27, "hole_mass_mₑ": 13, "hole_masses_by_direction_mₑ": {"along b": 7.7, "along a": 12, "along c": "over 50"}, "hole_density_of_states_mass_mₑ": 17, "effective_density_of_valence_states_at_300_K_per_cm3": 1.7e+21, "valence_top_at": "near k = (0.04, 1, −0.25)", "distance_to_the_next_valence_band_eV": 0.0}, "ground_state": {"method": "r²SCAN", "program": "dft", "energy_above_hull_meV_per_atom": 0, "magnetic_order": "none"}, "notes_on_the_results": {"notes": ["Holes, whose edge lies at a point near k = (0.04, 1, −0.25): 7.67 mₑ along b, 12.0 along a and 76 along c, with a harmonic mean of 13.2. Their density-of-states mass, with all bands and valleys, is 16.8 mₑ. At the edge's own wavevector, the next band lies 0.02 eV lower. Among the states within 0.1 eV of the edge, that vertical distance falls to zero."], "on_the_method": {"known_error": "We have no test on bands as narrow as its electrons' and holes', whose masses depend strongly on the functional, and whose real carriers often hop as small polarons."}}, "run_times": {"this_property": ["r²SCAN single point with band energies, 4 runs (18 atoms, 36 k-points): from 10 s (bands at 74 k-points) to 25 s (bands at 320 k-points) on 16 vCPUs (AMD EPYC), summing to 76 s.", "r²SCAN single point with band energies (18 atoms, 36 k-points, bands at 1 k-point): 10 s on 4 vCPUs (AMD EPYC).", "BoltzTraP2, band interpolation and Boltzmann transport (18 atoms, 8 bands, 332 irreducible k-points): 6 s on 4 vCPUs (AMD EPYC).", "Together these used 21 vCPU-minutes."]}}